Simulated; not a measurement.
{"formula": "TaRu3", "space_group": "I4/mmm", "property": "Bader charges", "method": {"name": "r²SCAN, with Bader's analysis of the density", "program": "our DFT code", "known_error": "In our tests on over 100 crystals, our DFT code's and VASP's mean charges of an element differed by 0.01 e in the median, and by about 0.3 e at most, in perchlorates, where our DFT code's match a calculation with all the electrons."}, "notes": ["Sites are numbered by element in the order of the structure's list, and are given only where an element's atoms differ by 0.05 e or more.", "A Bader charge is not an oxidation state: in a salt it's usually smaller, and in an alloy it also counts how the atoms share the space.", "Our own script averages the atoms' charges, and gives any maximum of the density on a bond between two like atoms of a non-metal or metalloid to those atoms.", "Electrons between the atoms, as in an electride, count as an atom's unless the density has a maximum there.", "The values leave out spin–orbit coupling."], "caution": "The crystal's structure or ground state is in some doubt; see the notes after the results.", "values": {"mean_charges_e": {"Ta": 1.41, "Ru": -0.47}, "charges_of_unlike_sites_e": {"Ru1": -0.51, "Ru2": -0.43, "Ru3": -0.47}, "mean_basin_volumes_Å3": {"Ta": 12.3, "Ru": 15.3}}, "structure": {"cell": {"a": 3.856, "c": 15.658}, "sites": [["Ta", "4e", 0, 0, 0.1196], ["Ru", "4c", 0, 0.5, 0], ["Ru", "4d", 0, 0.5, 0.25], ["Ru", "4e", 0, 0, 0.3716]], "relaxed_in": "r²SCAN", "starting_structure": "a calculated one from the Alexandria database"}, "ground_state": {"method": "r²SCAN", "program": "our DFT code", "energy_above_hull_meV_per_atom": 83, "magnetic_order": "none"}, "notes_on_the_results": {"notes": ["The remaining notes are on the crystal's structure and ground state.", "Another structure of this formula, one from the Materials Project in space group Pm-3m, lies 18 meV per atom below the crystal."]}, "run_times": {"this_property": ["Our DFT code, r²SCAN single point with Bader charges (8 atoms, 800 k-points): 25 s on 4 vCPUs (AMD EPYC)."]}}